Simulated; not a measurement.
{"series": "X• + HF → X–F + H (X is the site's own atom), at the dangling bond that H111 leaves in a stack of SiO₂ on Si(001) (model 3), and in stacks of the same bonding, by the channel's share of Ge", "what_changes": "the channel's share of Ge", "about": "These values are gathered from the members' own records, and the series may have further members that aren't given here. A pair of members is compared in the methods that have both. The methods disagree on it if two put it in opposite orders, each by more than any stated margin, and it's otherwise too close to tell if one is within that margin. Signs are counted likewise. A percentage is null where the mean size is within the margin. Agreement between methods doesn't show that they're right.", "quantities": [{"quantity": "the reaction energy, in eV", "methods_and_checks": [{"for": ["0%: a dangling bond on Si, backed by two Si and one O, with Si"], "about": "Plane-wave PAW DFT, with waves that fade out about a cutoff of 510 eV and end at 561, the one k-point (¼, ¼, ¼) and 0.01 eV of Gaussian smearing. A learned potential proposed each route, and r²SCAN and HSE06 each relaxed its ends and its elastic band, unless a member's note says otherwise. The other hybrids are single points on HSE06's path, and the other functionals on r²SCAN's. Each member has its own lowest route, so the partner atoms can differ, as well as what the series changes. A route has a start and an end. Each is this route's own local minimum, with the reactants or the products side by side, and their lowest form can lie well under it. A site alone was relaxed once from the clean stack's structure, with no search for lower forms. Against 10 measured activation energies of H₂'s reaction with dangling bonds and of the H's loss, with zero-point terms, HSE06 was 0.35 eV off on average (16% of their size). That missed our marks, but beat predicting no change between like cases. The others' mean misses were: HISS 0.36 eV (17%), r²SCAN 0.39 eV (18%). At the Si and Ge of a channel, its barriers counted from H₂ in the gas were on average 0.33 eV too low (21%), and its energies to free an H atom 0.48 eV too high (18%). Some of the measured barriers count from H₂ dissolved in the oxide, which could move that first error by 0.1 eV (6%) either way. Those are all in Si, SiGe, SiC or SiO₂, and no other material's, passivant's or step's energy was checked. On SiO₂ on Si(001) (model 3): The disorder of so small a cell leaves a built-in field of about 0.5 V/nm in the film, in HSE06, which shifts its levels with depth."}, {"for": ["25%: a dangling bond on Si, backed by two Si and one O, with Si₀.₇₅Ge₀.₂₅"], "about": "Plane-wave PAW DFT, with waves that fade out about a cutoff of 510 eV and end at 561, the one k-point (¼, ¼, ¼) and 0.01 eV of Gaussian smearing. A learned potential proposed each route, and r²SCAN and HSE06 each relaxed its ends and its elastic band, unless a member's note says otherwise. The other hybrids are single points on HSE06's path, and the other functionals on r²SCAN's. Each member has its own lowest route, so the partner atoms can differ, as well as what the series changes. A route has a start and an end. Each is this route's own local minimum, with the reactants or the products side by side, and their lowest form can lie well under it. A site alone was relaxed once from the clean stack's structure, with no search for lower forms. Against 10 measured activation energies of H₂'s reaction with dangling bonds and of the H's loss, with zero-point terms, HSE06 was 0.35 eV off on average (16% of their size). That missed our marks, but beat predicting no change between like cases. The others' mean misses were: HISS 0.36 eV (17%), r²SCAN 0.39 eV (18%). At the Si and Ge of a channel, its barriers counted from H₂ in the gas were on average 0.33 eV too low (21%), and its energies to free an H atom 0.48 eV too high (18%). Some of the measured barriers count from H₂ dissolved in the oxide, which could move that first error by 0.1 eV (6%) either way. Those are all in Si, SiGe, SiC or SiO₂, and no other material's, passivant's or step's energy was checked. On SiO₂ on strained Si₀.₇₅Ge₀.₂₅(001): The disorder of so small a cell leaves a built-in field of about 0.5 V/nm in the film, in HSE06, which shifts its levels with depth. The alloy's order has two planes of pure Si and two of half Ge in turn, which a trend with depth will follow. The three planes beside interface 2 have no Ge."}, {"for": ["50%: a dangling bond on Si, backed by one Ge, one O and one Si, with Si₀.₅Ge₀.₅"], "about": "Plane-wave PAW DFT, with waves that fade out about a cutoff of 510 eV and end at 561, the one k-point (¼, ¼, ¼) and 0.01 eV of Gaussian smearing. A learned potential proposed each route, and r²SCAN and HSE06 each relaxed its ends and its elastic band, unless a member's note says otherwise. The other hybrids are single points on HSE06's path, and the other functionals on r²SCAN's. Each member has its own lowest route, so the partner atoms can differ, as well as what the series changes. A route has a start and an end. Each is this route's own local minimum, with the reactants or the products side by side, and their lowest form can lie well under it. A site alone was relaxed once from the clean stack's structure, with no search for lower forms. Against 10 measured activation energies of H₂'s reaction with dangling bonds and of the H's loss, with zero-point terms, HSE06 was 0.35 eV off on average (16% of their size). That missed our marks, but beat predicting no change between like cases. The others' mean misses were: HISS 0.36 eV (17%), r²SCAN 0.39 eV (18%). At the Si and Ge of a channel, its barriers counted from H₂ in the gas were on average 0.33 eV too low (21%), and its energies to free an H atom 0.48 eV too high (18%). Some of the measured barriers count from H₂ dissolved in the oxide, which could move that first error by 0.1 eV (6%) either way. Those are all in Si, SiGe, SiC or SiO₂, and no other material's, passivant's or step's energy was checked. On SiO₂ on strained Si₀.₅Ge₀.₅(001): The disorder of so small a cell leaves a built-in field of about 0.5 V/nm in the film, in HSE06, which shifts its levels with depth."}], "members": [{"member": "0%: a dangling bond on Si, backed by two Si and one O, with Si", "note": "In r²SCAN the H that is given off ends bonded to Si12, and not as a free atom. The hybrids' values are single points on r²SCAN's path.", "HSE06": -0.72, "HISS": -0.74, "LC-ωPBE": -0.71, "r²SCAN": -0.92, "r²SCAN+rVV10": -0.93, "RPBE": -0.81}, {"member": "25%: a dangling bond on Si, backed by two Si and one O, with Si₀.₇₅Ge₀.₂₅", "note": "In HSE06 and r²SCAN the H that is given off ends bonded to Si12, and not as a free atom.", "HSE06": -0.72, "HISS": -0.74, "LC-ωPBE": -0.69, "r²SCAN": -0.92, "r²SCAN+rVV10": -0.92, "RPBE": -0.82}, {"member": "50%: a dangling bond on Si, backed by one Ge, one O and one Si, with Si₀.₅Ge₀.₅", "note": "In HSE06 and r²SCAN the H that is given off ends bonded to Si12, and not as a free atom. In HSE06 and r²SCAN the program warned that an end may lie above its minimum, which would make the barrier from it too low. In HSE06 the path from the start has to climb at least 0.81 eV out of a well past the top, which is more than its barrier. So no rate is given that way. In HSE06 the path passes a well of at least 0.81 eV, so it is more than one step, and only one of its tops was climbed. In HSE06 the path dips at least 0.26 eV under its start on that side of the top, so the barrier from that dip is higher. In HSE06 the path dips at least 0.50 eV under its end on that side of the top, so the barrier from that dip is higher. In r²SCAN the path from the start has to climb at least 0.82 eV out of a well past the top, which is more than its barrier. So no rate is given that way. In r²SCAN the path passes a well of at least 0.82 eV, so it is more than one step, and only one of its tops was climbed. In r²SCAN the path dips at least 0.27 eV under its start on that side of the top, so the barrier from that dip is higher. In r²SCAN the path dips at least 0.59 eV under its end on that side of the top, so the barrier from that dip is higher.", "HSE06": -0.86, "HISS": -0.88, "LC-ωPBE": -0.84, "r²SCAN": -1.04, "r²SCAN+rVV10": -1.04, "RPBE": -0.99}], "agreement": {"margin": 0.05, "all methods": {"on_each_member's_sign": {"agree": 3, "disagree": 0}, "on_each_pair's_order": {"agree": 2, "disagree": 0, "too_close_to_tell": 1}}, "HISS against HSE06": {"on_each_member's_sign": {"agree": 3, "disagree": 0}, "on_each_pair's_order": {"agree": 2, "disagree": 0, "too_close_to_tell": 1}, "mean_difference": -0.02, "mean_absolute_difference_as_percent_of_the_mean_size": 2.6, "mean_absolute_difference_in_changes_between_members_as_percent_of_their_mean_size": 0.0}, "LC-ωPBE against HSE06": {"on_each_member's_sign": {"agree": 3, "disagree": 0}, "on_each_pair's_order": {"agree": 2, "disagree": 0, "too_close_to_tell": 1}, "mean_difference": 0.02, "mean_absolute_difference_as_percent_of_the_mean_size": 2.6, "mean_absolute_difference_in_changes_between_members_as_percent_of_their_mean_size": 14.3}, "r²SCAN against HSE06": {"on_each_member's_sign": {"agree": 3, "disagree": 0}, "on_each_pair's_order": {"agree": 2, "disagree": 0, "too_close_to_tell": 1}, "mean_difference": -0.193, "mean_absolute_difference_as_percent_of_the_mean_size": 25.2, "mean_absolute_difference_in_changes_between_members_as_percent_of_their_mean_size": 14.3}, "r²SCAN+rVV10 against HSE06": {"on_each_member's_sign": {"agree": 3, "disagree": 0}, "on_each_pair's_order": {"agree": 2, "disagree": 0, "too_close_to_tell": 1}, "mean_difference": -0.197, "mean_absolute_difference_as_percent_of_the_mean_size": 25.7, "mean_absolute_difference_in_changes_between_members_as_percent_of_their_mean_size": 21.4}, "RPBE against HSE06": {"on_each_member's_sign": {"agree": 3, "disagree": 0}, "on_each_pair's_order": {"agree": 2, "disagree": 0, "too_close_to_tell": 1}, "mean_difference": -0.107, "mean_absolute_difference_as_percent_of_the_mean_size": 13.9, "mean_absolute_difference_in_changes_between_members_as_percent_of_their_mean_size": 28.6}}}, {"quantity": "the reaction energy between the separated reactants and products, in eV", "methods_and_checks": [{"for": ["0%: a dangling bond on Si, backed by two Si and one O, with Si"], "about": "Plane-wave PAW DFT, with waves that fade out about a cutoff of 510 eV and end at 561, the one k-point (¼, ¼, ¼) and 0.01 eV of Gaussian smearing. A learned potential proposed each route, and r²SCAN and HSE06 each relaxed its ends and its elastic band, unless a member's note says otherwise. The other hybrids are single points on HSE06's path, and the other functionals on r²SCAN's. Each member has its own lowest route, so the partner atoms can differ, as well as what the series changes. A route has a start and an end. Each is this route's own local minimum, with the reactants or the products side by side, and their lowest form can lie well under it. A site alone was relaxed once from the clean stack's structure, with no search for lower forms. Against 10 measured activation energies of H₂'s reaction with dangling bonds and of the H's loss, with zero-point terms, HSE06 was 0.35 eV off on average (16% of their size). That missed our marks, but beat predicting no change between like cases. The others' mean misses were: HISS 0.36 eV (17%), r²SCAN 0.39 eV (18%). At the Si and Ge of a channel, its barriers counted from H₂ in the gas were on average 0.33 eV too low (21%), and its energies to free an H atom 0.48 eV too high (18%). Some of the measured barriers count from H₂ dissolved in the oxide, which could move that first error by 0.1 eV (6%) either way. Those are all in Si, SiGe, SiC or SiO₂, and no other material's, passivant's or step's energy was checked. On SiO₂ on Si(001) (model 3): The disorder of so small a cell leaves a built-in field of about 0.5 V/nm in the film, in HSE06, which shifts its levels with depth."}, {"for": ["25%: a dangling bond on Si, backed by two Si and one O, with Si₀.₇₅Ge₀.₂₅"], "about": "Plane-wave PAW DFT, with waves that fade out about a cutoff of 510 eV and end at 561, the one k-point (¼, ¼, ¼) and 0.01 eV of Gaussian smearing. A learned potential proposed each route, and r²SCAN and HSE06 each relaxed its ends and its elastic band, unless a member's note says otherwise. The other hybrids are single points on HSE06's path, and the other functionals on r²SCAN's. Each member has its own lowest route, so the partner atoms can differ, as well as what the series changes. A route has a start and an end. Each is this route's own local minimum, with the reactants or the products side by side, and their lowest form can lie well under it. A site alone was relaxed once from the clean stack's structure, with no search for lower forms. Against 10 measured activation energies of H₂'s reaction with dangling bonds and of the H's loss, with zero-point terms, HSE06 was 0.35 eV off on average (16% of their size). That missed our marks, but beat predicting no change between like cases. The others' mean misses were: HISS 0.36 eV (17%), r²SCAN 0.39 eV (18%). At the Si and Ge of a channel, its barriers counted from H₂ in the gas were on average 0.33 eV too low (21%), and its energies to free an H atom 0.48 eV too high (18%). Some of the measured barriers count from H₂ dissolved in the oxide, which could move that first error by 0.1 eV (6%) either way. Those are all in Si, SiGe, SiC or SiO₂, and no other material's, passivant's or step's energy was checked. On SiO₂ on strained Si₀.₇₅Ge₀.₂₅(001): The disorder of so small a cell leaves a built-in field of about 0.5 V/nm in the film, in HSE06, which shifts its levels with depth. The alloy's order has two planes of pure Si and two of half Ge in turn, which a trend with depth will follow. The three planes beside interface 2 have no Ge."}, {"for": ["50%: a dangling bond on Si, backed by one Ge, one O and one Si, with Si₀.₅Ge₀.₅"], "about": "Plane-wave PAW DFT, with waves that fade out about a cutoff of 510 eV and end at 561, the one k-point (¼, ¼, ¼) and 0.01 eV of Gaussian smearing. A learned potential proposed each route, and r²SCAN and HSE06 each relaxed its ends and its elastic band, unless a member's note says otherwise. The other hybrids are single points on HSE06's path, and the other functionals on r²SCAN's. Each member has its own lowest route, so the partner atoms can differ, as well as what the series changes. A route has a start and an end. Each is this route's own local minimum, with the reactants or the products side by side, and their lowest form can lie well under it. A site alone was relaxed once from the clean stack's structure, with no search for lower forms. Against 10 measured activation energies of H₂'s reaction with dangling bonds and of the H's loss, with zero-point terms, HSE06 was 0.35 eV off on average (16% of their size). That missed our marks, but beat predicting no change between like cases. The others' mean misses were: HISS 0.36 eV (17%), r²SCAN 0.39 eV (18%). At the Si and Ge of a channel, its barriers counted from H₂ in the gas were on average 0.33 eV too low (21%), and its energies to free an H atom 0.48 eV too high (18%). Some of the measured barriers count from H₂ dissolved in the oxide, which could move that first error by 0.1 eV (6%) either way. Those are all in Si, SiGe, SiC or SiO₂, and no other material's, passivant's or step's energy was checked. On SiO₂ on strained Si₀.₅Ge₀.₅(001): The disorder of so small a cell leaves a built-in field of about 0.5 V/nm in the film, in HSE06, which shifts its levels with depth."}], "members": [{"member": "0%: a dangling bond on Si, backed by two Si and one O, with Si", "note": "In r²SCAN the H that is given off ends bonded to Si12, and not as a free atom. The hybrids' values are single points on r²SCAN's path.", "HSE06": 0.31, "HISS": 0.21, "LC-ωPBE": 0.18, "r²SCAN": 0.16, "r²SCAN+rVV10": 0.07, "RPBE": 0.63}, {"member": "25%: a dangling bond on Si, backed by two Si and one O, with Si₀.₇₅Ge₀.₂₅", "note": "In HSE06 and r²SCAN the H that is given off ends bonded to Si12, and not as a free atom.", "HSE06": 0.32, "HISS": 0.21, "LC-ωPBE": 0.18, "r²SCAN": 0.17, "r²SCAN+rVV10": 0.08, "RPBE": 0.64}, {"member": "50%: a dangling bond on Si, backed by one Ge, one O and one Si, with Si₀.₅Ge₀.₅", "note": "In HSE06 and r²SCAN the H that is given off ends bonded to Si12, and not as a free atom. In HSE06 and r²SCAN the program warned that an end may lie above its minimum, which would make the barrier from it too low. In HSE06 the path from the start has to climb at least 0.81 eV out of a well past the top, which is more than its barrier. So no rate is given that way. In HSE06 the path passes a well of at least 0.81 eV, so it is more than one step, and only one of its tops was climbed. In HSE06 the path dips at least 0.26 eV under its start on that side of the top, so the barrier from that dip is higher. In HSE06 the path dips at least 0.50 eV under its end on that side of the top, so the barrier from that dip is higher. In r²SCAN the path from the start has to climb at least 0.82 eV out of a well past the top, which is more than its barrier. So no rate is given that way. In r²SCAN the path passes a well of at least 0.82 eV, so it is more than one step, and only one of its tops was climbed. In r²SCAN the path dips at least 0.27 eV under its start on that side of the top, so the barrier from that dip is higher. In r²SCAN the path dips at least 0.59 eV under its end on that side of the top, so the barrier from that dip is higher.", "HSE06": 0.35, "HISS": 0.25, "LC-ωPBE": 0.21, "r²SCAN": 0.2, "r²SCAN+rVV10": 0.11, "RPBE": 0.68}], "agreement": {"margin": 0.05, "all methods": {"on_each_member's_sign": {"agree": 3, "disagree": 0}, "on_each_pair's_order": {"agree": 0, "disagree": 0, "too_close_to_tell": 3}}, "HISS against HSE06": {"on_each_member's_sign": {"agree": 3, "disagree": 0}, "on_each_pair's_order": {"agree": 0, "disagree": 0, "too_close_to_tell": 3}, "mean_difference": -0.103, "mean_absolute_difference_as_percent_of_the_mean_size": 31.6, "mean_absolute_difference_in_changes_between_members_as_percent_of_their_mean_size": null}, "LC-ωPBE against HSE06": {"on_each_member's_sign": {"agree": 3, "disagree": 0}, "on_each_pair's_order": {"agree": 0, "disagree": 0, "too_close_to_tell": 3}, "mean_difference": -0.137, "mean_absolute_difference_as_percent_of_the_mean_size": 41.8, "mean_absolute_difference_in_changes_between_members_as_percent_of_their_mean_size": null}, "r²SCAN against HSE06": {"on_each_member's_sign": {"agree": 3, "disagree": 0}, "on_each_pair's_order": {"agree": 0, "disagree": 0, "too_close_to_tell": 3}, "mean_difference": -0.15, "mean_absolute_difference_as_percent_of_the_mean_size": 45.9, "mean_absolute_difference_in_changes_between_members_as_percent_of_their_mean_size": null}, "r²SCAN+rVV10 against HSE06": {"on_each_member's_sign": {"agree": 3, "disagree": 0}, "on_each_pair's_order": {"agree": 0, "disagree": 0, "too_close_to_tell": 3}, "mean_difference": -0.24, "mean_absolute_difference_as_percent_of_the_mean_size": 73.5, "mean_absolute_difference_in_changes_between_members_as_percent_of_their_mean_size": null}, "RPBE against HSE06": {"on_each_member's_sign": {"agree": 3, "disagree": 0}, "on_each_pair's_order": {"agree": 0, "disagree": 0, "too_close_to_tell": 3}, "mean_difference": 0.323, "mean_absolute_difference_as_percent_of_the_mean_size": 99.0, "mean_absolute_difference_in_changes_between_members_as_percent_of_their_mean_size": null}}}, {"quantity": "the barrier from the start, in eV", "methods_and_checks": [{"for": ["25%: a dangling bond on Si, backed by two Si and one O, with Si₀.₇₅Ge₀.₂₅"], "about": "Plane-wave PAW DFT, with waves that fade out about a cutoff of 510 eV and end at 561, the one k-point (¼, ¼, ¼) and 0.01 eV of Gaussian smearing. A learned potential proposed each route, and r²SCAN and HSE06 each relaxed its ends and its elastic band, unless a member's note says otherwise. The other hybrids are single points on HSE06's path, and the other functionals on r²SCAN's. Each member has its own lowest route, so the partner atoms can differ, as well as what the series changes. A route has a start and an end. Each is this route's own local minimum, with the reactants or the products side by side, and their lowest form can lie well under it. A site alone was relaxed once from the clean stack's structure, with no search for lower forms. Against 10 measured activation energies of H₂'s reaction with dangling bonds and of the H's loss, with zero-point terms, HSE06 was 0.35 eV off on average (16% of their size). That missed our marks, but beat predicting no change between like cases. The others' mean misses were: HISS 0.36 eV (17%), r²SCAN 0.39 eV (18%). At the Si and Ge of a channel, its barriers counted from H₂ in the gas were on average 0.33 eV too low (21%), and its energies to free an H atom 0.48 eV too high (18%). Some of the measured barriers count from H₂ dissolved in the oxide, which could move that first error by 0.1 eV (6%) either way. Those are all in Si, SiGe, SiC or SiO₂, and no other material's, passivant's or step's energy was checked. On SiO₂ on strained Si₀.₇₅Ge₀.₂₅(001): The disorder of so small a cell leaves a built-in field of about 0.5 V/nm in the film, in HSE06, which shifts its levels with depth. The alloy's order has two planes of pure Si and two of half Ge in turn, which a trend with depth will follow. The three planes beside interface 2 have no Ge."}, {"for": ["50%: a dangling bond on Si, backed by one Ge, one O and one Si, with Si₀.₅Ge₀.₅"], "about": "Plane-wave PAW DFT, with waves that fade out about a cutoff of 510 eV and end at 561, the one k-point (¼, ¼, ¼) and 0.01 eV of Gaussian smearing. A learned potential proposed each route, and r²SCAN and HSE06 each relaxed its ends and its elastic band, unless a member's note says otherwise. The other hybrids are single points on HSE06's path, and the other functionals on r²SCAN's. Each member has its own lowest route, so the partner atoms can differ, as well as what the series changes. A route has a start and an end. Each is this route's own local minimum, with the reactants or the products side by side, and their lowest form can lie well under it. A site alone was relaxed once from the clean stack's structure, with no search for lower forms. Against 10 measured activation energies of H₂'s reaction with dangling bonds and of the H's loss, with zero-point terms, HSE06 was 0.35 eV off on average (16% of their size). That missed our marks, but beat predicting no change between like cases. The others' mean misses were: HISS 0.36 eV (17%), r²SCAN 0.39 eV (18%). At the Si and Ge of a channel, its barriers counted from H₂ in the gas were on average 0.33 eV too low (21%), and its energies to free an H atom 0.48 eV too high (18%). Some of the measured barriers count from H₂ dissolved in the oxide, which could move that first error by 0.1 eV (6%) either way. Those are all in Si, SiGe, SiC or SiO₂, and no other material's, passivant's or step's energy was checked. On SiO₂ on strained Si₀.₅Ge₀.₅(001): The disorder of so small a cell leaves a built-in field of about 0.5 V/nm in the film, in HSE06, which shifts its levels with depth."}], "members": [{"member": "25%: a dangling bond on Si, backed by two Si and one O, with Si₀.₇₅Ge₀.₂₅", "note": "In HSE06 and r²SCAN the H that is given off ends bonded to Si12, and not as a free atom.", "HSE06": 0.88, "HISS": 1.02, "LC-ωPBE": 1.2, "r²SCAN": 0.78, "r²SCAN+rVV10": 0.76, "RPBE": 0.69}, {"member": "50%: a dangling bond on Si, backed by one Ge, one O and one Si, with Si₀.₅Ge₀.₅", "note": "In HSE06 and r²SCAN the H that is given off ends bonded to Si12, and not as a free atom. In HSE06 and r²SCAN the program warned that an end may lie above its minimum, which would make the barrier from it too low. In HSE06 the path from the start has to climb at least 0.81 eV out of a well past the top, which is more than its barrier. So no rate is given that way. In HSE06 the path passes a well of at least 0.81 eV, so it is more than one step, and only one of its tops was climbed. In HSE06 the path dips at least 0.26 eV under its start on that side of the top, so the barrier from that dip is higher. In HSE06 the path dips at least 0.50 eV under its end on that side of the top, so the barrier from that dip is higher. In r²SCAN the path from the start has to climb at least 0.82 eV out of a well past the top, which is more than its barrier. So no rate is given that way. In r²SCAN the path passes a well of at least 0.82 eV, so it is more than one step, and only one of its tops was climbed. In r²SCAN the path dips at least 0.27 eV under its start on that side of the top, so the barrier from that dip is higher. In r²SCAN the path dips at least 0.59 eV under its end on that side of the top, so the barrier from that dip is higher.", "HSE06": 0.28, "HISS": 0.33, "LC-ωPBE": 0.48, "r²SCAN": 0.19, "r²SCAN+rVV10": 0.18, "RPBE": 0.11}], "agreement": {"margin": 0.05, "all methods": {"on_each_member's_sign": {"agree": 2, "disagree": 0}, "on_each_pair's_order": {"agree": 1, "disagree": 0}}, "HISS against HSE06": {"on_each_member's_sign": {"agree": 2, "disagree": 0}, "on_each_pair's_order": {"agree": 1, "disagree": 0}, "mean_difference": 0.095, "mean_absolute_difference_as_percent_of_the_mean_size": 16.4, "mean_absolute_difference_in_changes_between_members_as_percent_of_their_mean_size": 15.0}, "LC-ωPBE against HSE06": {"on_each_member's_sign": {"agree": 2, "disagree": 0}, "on_each_pair's_order": {"agree": 1, "disagree": 0}, "mean_difference": 0.26, "mean_absolute_difference_as_percent_of_the_mean_size": 44.8, "mean_absolute_difference_in_changes_between_members_as_percent_of_their_mean_size": 20.0}, "r²SCAN against HSE06": {"on_each_member's_sign": {"agree": 2, "disagree": 0}, "on_each_pair's_order": {"agree": 1, "disagree": 0}, "mean_difference": -0.095, "mean_absolute_difference_as_percent_of_the_mean_size": 16.4, "mean_absolute_difference_in_changes_between_members_as_percent_of_their_mean_size": 1.7}, "r²SCAN+rVV10 against HSE06": {"on_each_member's_sign": {"agree": 2, "disagree": 0}, "on_each_pair's_order": {"agree": 1, "disagree": 0}, "mean_difference": -0.11, "mean_absolute_difference_as_percent_of_the_mean_size": 19.0, "mean_absolute_difference_in_changes_between_members_as_percent_of_their_mean_size": 3.3}, "RPBE against HSE06": {"on_each_member's_sign": {"agree": 2, "disagree": 0}, "on_each_pair's_order": {"agree": 1, "disagree": 0}, "mean_difference": -0.18, "mean_absolute_difference_as_percent_of_the_mean_size": 31.0, "mean_absolute_difference_in_changes_between_members_as_percent_of_their_mean_size": 3.3}}}, {"quantity": "the reverse barrier, in eV", "methods_and_checks": [{"for": ["25%: a dangling bond on Si, backed by two Si and one O, with Si₀.₇₅Ge₀.₂₅"], "about": "Plane-wave PAW DFT, with waves that fade out about a cutoff of 510 eV and end at 561, the one k-point (¼, ¼, ¼) and 0.01 eV of Gaussian smearing. A learned potential proposed each route, and r²SCAN and HSE06 each relaxed its ends and its elastic band, unless a member's note says otherwise. The other hybrids are single points on HSE06's path, and the other functionals on r²SCAN's. Each member has its own lowest route, so the partner atoms can differ, as well as what the series changes. A route has a start and an end. Each is this route's own local minimum, with the reactants or the products side by side, and their lowest form can lie well under it. A site alone was relaxed once from the clean stack's structure, with no search for lower forms. Against 10 measured activation energies of H₂'s reaction with dangling bonds and of the H's loss, with zero-point terms, HSE06 was 0.35 eV off on average (16% of their size). That missed our marks, but beat predicting no change between like cases. The others' mean misses were: HISS 0.36 eV (17%), r²SCAN 0.39 eV (18%). At the Si and Ge of a channel, its barriers counted from H₂ in the gas were on average 0.33 eV too low (21%), and its energies to free an H atom 0.48 eV too high (18%). Some of the measured barriers count from H₂ dissolved in the oxide, which could move that first error by 0.1 eV (6%) either way. Those are all in Si, SiGe, SiC or SiO₂, and no other material's, passivant's or step's energy was checked. On SiO₂ on strained Si₀.₇₅Ge₀.₂₅(001): The disorder of so small a cell leaves a built-in field of about 0.5 V/nm in the film, in HSE06, which shifts its levels with depth. The alloy's order has two planes of pure Si and two of half Ge in turn, which a trend with depth will follow. The three planes beside interface 2 have no Ge."}, {"for": ["50%: a dangling bond on Si, backed by one Ge, one O and one Si, with Si₀.₅Ge₀.₅"], "about": "Plane-wave PAW DFT, with waves that fade out about a cutoff of 510 eV and end at 561, the one k-point (¼, ¼, ¼) and 0.01 eV of Gaussian smearing. A learned potential proposed each route, and r²SCAN and HSE06 each relaxed its ends and its elastic band, unless a member's note says otherwise. The other hybrids are single points on HSE06's path, and the other functionals on r²SCAN's. Each member has its own lowest route, so the partner atoms can differ, as well as what the series changes. A route has a start and an end. Each is this route's own local minimum, with the reactants or the products side by side, and their lowest form can lie well under it. A site alone was relaxed once from the clean stack's structure, with no search for lower forms. Against 10 measured activation energies of H₂'s reaction with dangling bonds and of the H's loss, with zero-point terms, HSE06 was 0.35 eV off on average (16% of their size). That missed our marks, but beat predicting no change between like cases. The others' mean misses were: HISS 0.36 eV (17%), r²SCAN 0.39 eV (18%). At the Si and Ge of a channel, its barriers counted from H₂ in the gas were on average 0.33 eV too low (21%), and its energies to free an H atom 0.48 eV too high (18%). Some of the measured barriers count from H₂ dissolved in the oxide, which could move that first error by 0.1 eV (6%) either way. Those are all in Si, SiGe, SiC or SiO₂, and no other material's, passivant's or step's energy was checked. On SiO₂ on strained Si₀.₅Ge₀.₅(001): The disorder of so small a cell leaves a built-in field of about 0.5 V/nm in the film, in HSE06, which shifts its levels with depth."}], "members": [{"member": "25%: a dangling bond on Si, backed by two Si and one O, with Si₀.₇₅Ge₀.₂₅", "note": "In HSE06 and r²SCAN the H that is given off ends bonded to Si12, and not as a free atom.", "HSE06": 1.6, "HISS": 1.75, "LC-ωPBE": 1.89, "r²SCAN": 1.69, "r²SCAN+rVV10": 1.67, "RPBE": 1.51}, {"member": "50%: a dangling bond on Si, backed by one Ge, one O and one Si, with Si₀.₅Ge₀.₅", "note": "In HSE06 and r²SCAN the H that is given off ends bonded to Si12, and not as a free atom. In HSE06 and r²SCAN the program warned that an end may lie above its minimum, which would make the barrier from it too low. In HSE06 the path from the start has to climb at least 0.81 eV out of a well past the top, which is more than its barrier. So no rate is given that way. In HSE06 the path passes a well of at least 0.81 eV, so it is more than one step, and only one of its tops was climbed. In HSE06 the path dips at least 0.26 eV under its start on that side of the top, so the barrier from that dip is higher. In HSE06 the path dips at least 0.50 eV under its end on that side of the top, so the barrier from that dip is higher. In r²SCAN the path from the start has to climb at least 0.82 eV out of a well past the top, which is more than its barrier. So no rate is given that way. In r²SCAN the path passes a well of at least 0.82 eV, so it is more than one step, and only one of its tops was climbed. In r²SCAN the path dips at least 0.27 eV under its start on that side of the top, so the barrier from that dip is higher. In r²SCAN the path dips at least 0.59 eV under its end on that side of the top, so the barrier from that dip is higher.", "HSE06": 1.13, "HISS": 1.21, "LC-ωPBE": 1.31, "r²SCAN": 1.23, "r²SCAN+rVV10": 1.22, "RPBE": 1.09}], "agreement": {"margin": 0.05, "all methods": {"on_each_member's_sign": {"agree": 2, "disagree": 0}, "on_each_pair's_order": {"agree": 1, "disagree": 0}}, "HISS against HSE06": {"on_each_member's_sign": {"agree": 2, "disagree": 0}, "on_each_pair's_order": {"agree": 1, "disagree": 0}, "mean_difference": 0.115, "mean_absolute_difference_as_percent_of_the_mean_size": 8.4, "mean_absolute_difference_in_changes_between_members_as_percent_of_their_mean_size": 14.9}, "LC-ωPBE against HSE06": {"on_each_member's_sign": {"agree": 2, "disagree": 0}, "on_each_pair's_order": {"agree": 1, "disagree": 0}, "mean_difference": 0.235, "mean_absolute_difference_as_percent_of_the_mean_size": 17.2, "mean_absolute_difference_in_changes_between_members_as_percent_of_their_mean_size": 23.4}, "r²SCAN against HSE06": {"on_each_member's_sign": {"agree": 2, "disagree": 0}, "on_each_pair's_order": {"agree": 1, "disagree": 0}, "mean_difference": 0.095, "mean_absolute_difference_as_percent_of_the_mean_size": 7.0, "mean_absolute_difference_in_changes_between_members_as_percent_of_their_mean_size": 2.1}, "r²SCAN+rVV10 against HSE06": {"on_each_member's_sign": {"agree": 2, "disagree": 0}, "on_each_pair's_order": {"agree": 1, "disagree": 0}, "mean_difference": 0.08, "mean_absolute_difference_as_percent_of_the_mean_size": 5.9, "mean_absolute_difference_in_changes_between_members_as_percent_of_their_mean_size": 4.3}, "RPBE against HSE06": {"on_each_member's_sign": {"agree": 2, "disagree": 0}, "on_each_pair's_order": {"agree": 1, "disagree": 0}, "mean_difference": -0.065, "mean_absolute_difference_as_percent_of_the_mean_size": 4.8, "mean_absolute_difference_in_changes_between_members_as_percent_of_their_mean_size": 10.6}}}, {"quantity": "the top's height over the separated reactants, with the site neutral, any molecule in the gas and any carrier at the band edge of the material that each member names, in eV", "methods_and_checks": [{"for": ["25%: a dangling bond on Si, backed by two Si and one O, with Si₀.₇₅Ge₀.₂₅"], "about": "Plane-wave PAW DFT, with waves that fade out about a cutoff of 510 eV and end at 561, the one k-point (¼, ¼, ¼) and 0.01 eV of Gaussian smearing. A learned potential proposed each route, and r²SCAN and HSE06 each relaxed its ends and its elastic band, unless a member's note says otherwise. The other hybrids are single points on HSE06's path, and the other functionals on r²SCAN's. Each member has its own lowest route, so the partner atoms can differ, as well as what the series changes. A route has a start and an end. Each is this route's own local minimum, with the reactants or the products side by side, and their lowest form can lie well under it. A site alone was relaxed once from the clean stack's structure, with no search for lower forms. Against 10 measured activation energies of H₂'s reaction with dangling bonds and of the H's loss, with zero-point terms, HSE06 was 0.35 eV off on average (16% of their size). That missed our marks, but beat predicting no change between like cases. The others' mean misses were: HISS 0.36 eV (17%), r²SCAN 0.39 eV (18%). At the Si and Ge of a channel, its barriers counted from H₂ in the gas were on average 0.33 eV too low (21%), and its energies to free an H atom 0.48 eV too high (18%). Some of the measured barriers count from H₂ dissolved in the oxide, which could move that first error by 0.1 eV (6%) either way. Those are all in Si, SiGe, SiC or SiO₂, and no other material's, passivant's or step's energy was checked. On SiO₂ on strained Si₀.₇₅Ge₀.₂₅(001): The disorder of so small a cell leaves a built-in field of about 0.5 V/nm in the film, in HSE06, which shifts its levels with depth. The alloy's order has two planes of pure Si and two of half Ge in turn, which a trend with depth will follow. The three planes beside interface 2 have no Ge."}, {"for": ["50%: a dangling bond on Si, backed by one Ge, one O and one Si, with Si₀.₅Ge₀.₅"], "about": "Plane-wave PAW DFT, with waves that fade out about a cutoff of 510 eV and end at 561, the one k-point (¼, ¼, ¼) and 0.01 eV of Gaussian smearing. A learned potential proposed each route, and r²SCAN and HSE06 each relaxed its ends and its elastic band, unless a member's note says otherwise. The other hybrids are single points on HSE06's path, and the other functionals on r²SCAN's. Each member has its own lowest route, so the partner atoms can differ, as well as what the series changes. A route has a start and an end. Each is this route's own local minimum, with the reactants or the products side by side, and their lowest form can lie well under it. A site alone was relaxed once from the clean stack's structure, with no search for lower forms. Against 10 measured activation energies of H₂'s reaction with dangling bonds and of the H's loss, with zero-point terms, HSE06 was 0.35 eV off on average (16% of their size). That missed our marks, but beat predicting no change between like cases. The others' mean misses were: HISS 0.36 eV (17%), r²SCAN 0.39 eV (18%). At the Si and Ge of a channel, its barriers counted from H₂ in the gas were on average 0.33 eV too low (21%), and its energies to free an H atom 0.48 eV too high (18%). Some of the measured barriers count from H₂ dissolved in the oxide, which could move that first error by 0.1 eV (6%) either way. Those are all in Si, SiGe, SiC or SiO₂, and no other material's, passivant's or step's energy was checked. On SiO₂ on strained Si₀.₅Ge₀.₅(001): The disorder of so small a cell leaves a built-in field of about 0.5 V/nm in the film, in HSE06, which shifts its levels with depth."}], "members": [{"member": "25%: a dangling bond on Si, backed by two Si and one O, with Si₀.₇₅Ge₀.₂₅", "note": "In HSE06 and r²SCAN the H that is given off ends bonded to Si12, and not as a free atom.", "HSE06": 1.31, "HISS": 1.45, "LC-ωPBE": 1.65, "r²SCAN": 1.04, "r²SCAN+rVV10": 0.87, "RPBE": 1.52}, {"member": "50%: a dangling bond on Si, backed by one Ge, one O and one Si, with Si₀.₅Ge₀.₅", "note": "In HSE06 and r²SCAN the H that is given off ends bonded to Si12, and not as a free atom. In HSE06 and r²SCAN the program warned that an end may lie above its minimum, which would make the barrier from it too low. In HSE06 the path from the start has to climb at least 0.81 eV out of a well past the top, which is more than its barrier. So no rate is given that way. In HSE06 the path passes a well of at least 0.81 eV, so it is more than one step, and only one of its tops was climbed. In HSE06 the path dips at least 0.26 eV under its start on that side of the top, so the barrier from that dip is higher. In HSE06 the path dips at least 0.50 eV under its end on that side of the top, so the barrier from that dip is higher. In r²SCAN the path from the start has to climb at least 0.82 eV out of a well past the top, which is more than its barrier. So no rate is given that way. In r²SCAN the path passes a well of at least 0.82 eV, so it is more than one step, and only one of its tops was climbed. In r²SCAN the path dips at least 0.27 eV under its start on that side of the top, so the barrier from that dip is higher. In r²SCAN the path dips at least 0.59 eV under its end on that side of the top, so the barrier from that dip is higher.", "HSE06": 0.73, "HISS": 0.79, "LC-ωPBE": 0.94, "r²SCAN": 0.48, "r²SCAN+rVV10": 0.31, "RPBE": 0.97}], "agreement": {"margin": 0.05, "all methods": {"on_each_member's_sign": {"agree": 2, "disagree": 0}, "on_each_pair's_order": {"agree": 1, "disagree": 0}}, "HISS against HSE06": {"on_each_member's_sign": {"agree": 2, "disagree": 0}, "on_each_pair's_order": {"agree": 1, "disagree": 0}, "mean_difference": 0.1, "mean_absolute_difference_as_percent_of_the_mean_size": 9.8, "mean_absolute_difference_in_changes_between_members_as_percent_of_their_mean_size": 13.8}, "LC-ωPBE against HSE06": {"on_each_member's_sign": {"agree": 2, "disagree": 0}, "on_each_pair's_order": {"agree": 1, "disagree": 0}, "mean_difference": 0.275, "mean_absolute_difference_as_percent_of_the_mean_size": 27.0, "mean_absolute_difference_in_changes_between_members_as_percent_of_their_mean_size": 22.4}, "r²SCAN against HSE06": {"on_each_member's_sign": {"agree": 2, "disagree": 0}, "on_each_pair's_order": {"agree": 1, "disagree": 0}, "mean_difference": -0.26, "mean_absolute_difference_as_percent_of_the_mean_size": 25.5, "mean_absolute_difference_in_changes_between_members_as_percent_of_their_mean_size": 3.4}, "r²SCAN+rVV10 against HSE06": {"on_each_member's_sign": {"agree": 2, "disagree": 0}, "on_each_pair's_order": {"agree": 1, "disagree": 0}, "mean_difference": -0.43, "mean_absolute_difference_as_percent_of_the_mean_size": 42.2, "mean_absolute_difference_in_changes_between_members_as_percent_of_their_mean_size": 3.4}, "RPBE against HSE06": {"on_each_member's_sign": {"agree": 2, "disagree": 0}, "on_each_pair's_order": {"agree": 1, "disagree": 0}, "mean_difference": 0.225, "mean_absolute_difference_as_percent_of_the_mean_size": 22.1, "mean_absolute_difference_in_changes_between_members_as_percent_of_their_mean_size": 5.2}}}]}